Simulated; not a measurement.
{"material": "perovskite SrZrO₃ with 1 Ge for Zr in 8 formula units, stress-free", "wanted": "its permittivity, soft modes and gap, as a capacitor's dielectric", "series": ["perovskite SrMO₃ with 1 Ge for M in 8 formula units, stress-free: M changes", "perovskite AZrO₃ with 1 Ge for Zr in 8 formula units, stress-free: A changes", "perovskite SrZrO₃ with 1 M for Zr in 8 formula units, stress-free: M changes"], "method": "Plane-wave PAW DFT in VASP 6.6.1 (a patched build, r10 and r13), at 0 K and without spin, in a neutral periodic cell, Sr₈Zr₇GeO₂₄. It has a cutoff of 600 eV, mostly the GW potentials, a correction for Pulay stress, and 8 k-points, moved a quarter of a step off Γ. The learned potential PET-MAD searched for distortions from 34 shaken starts, and PBEsol relaxed its lowest minimum. Each functional relaxed the atoms and the lattice itself, and went on downhill wherever a vibration at Γ was unstable, alone or with a strain, whose stiffness was taken from the learned potential. So only distortions with this cell's period were tried. Force constants are by central differences: along all 117 directions in PBEsol, and along the soft and polar ones (20 in r²SCAN+rVV10 and 22 in the LDA) in the others, with PBEsol's between the rest. Optical permittivities and Born charges are by perturbation theory, which VASP doesn't have for meta-GGAs. So each permittivity that is labelled r²SCAN+rVV10 has that functional's structure and forces, but PBEsol's optical part and Born charges on that structure. For fields of 1 MV/cm, the atoms are relaxed at fixed strain under the field's forces on their zero-field Born charges, with the symmetry that the field leaves. Gaps are on a finer mesh through Γ. A hybrid's is for the r²SCAN+rVV10 structure, as PBEsol's gap there plus the hybrid's change from it on a coarse mesh. The dielectric-dependent hybrid is PBE0 with its share of exact exchange set to 1 over PBEsol's mean optical permittivity there. In r²SCAN+rVV10 the force on an atom of Ge has a numerical ripple as it crosses the real-space grid. That was measured by sliding the whole crystal rigidly, at one k-point, and taken off the force constants, though some of it remains in the structure and in the values in a field. In PBEsol and the LDA the force constants and the relaxations in a field have a real-space grid twice as fine as the structure's, since the force on Zr is sensitive to it.", "definitions": "Permittivities are relative and at fixed strain, for one domain with classical ions at 0 K, and have no part from moving walls, hopping defects or carriers. a, b and c are the conventional axes of the ideal perovskite structure, as this cell deforms them. Where it shears them, values along a, b and c are along the three perpendicular directions that lie nearest to them. A mean is a third of the trace. A numerical range is for every force constant being 0.1 eV/Å² stiffer or softer, and a permittivity is given as over a value where a direction that carries a dipole is too flat to resolve. The permittivity between two fields is the change in electric displacement over the change in field, each applied to the relaxed cell. An axis's soft mode is the lowest transverse vibration that gives at least a tenth of the ions' permittivity along it, or else the one that gives most. Where several give about a tenth, a slight change in the forces can change which that is. A negative frequency is an imaginary one. A polar distortion is one that allows a polarisation which the ions on their ideal sites wouldn't, and may be only a dopant's off-centring. Shifts are from the nearest ideal sites, less the anions' mean shift. Their polarisation has no part from the electrons, and includes that of the atoms that move around a dopant or vacancy, which isn't ferroelectricity. Space groups hold within 0.012 Å, and coordinations are Hoppe's effective ones. A cell's framework is the bonds of the cations on Zr's sites, up to 1.3 times each one's mean length. The cell counts as its phase while it keeps most of the ideal framework's bonds, gains few others, and keeps roughly its shape, so it may be tilted, distorted, or rebuilt around a dopant.", "known_errors": ["Against measurements, where the first method is judged by marks that were set beforehand. In these checks alone, a cell with any polar distortion counts as having a 1/ε of 0, since none of the measured crystals is ferroelectric.", "1/ε of zirconates, hafnates, scandates and like perovskites at room temperature, in r²SCAN+rVV10, PBEsol and the LDA: 22 values are off by a mean 10%, 13% and 11%, or with signs −2.5%, −8% and −2.3% (mark 20%). That passes.", "1/ε between undoped oxides or their axes, in r²SCAN+rVV10, PBEsol and the LDA: 20 changes are off by 23%, 24% and 26% of their mean size (mark 50%); the sign is right in 20, 20 and 20 of 20 (mark 80%). That passes. Scored again afterwards, with each polar cell's own permittivity: 20 changes are off by 24%, 26% and 26% of their mean size; the sign is right in 20, 19 and 20 of 20.", "1/ε with doping or alloying, in rutile, perovskites and MgO, where Al in rutile has only a sign, in r²SCAN+rVV10, PBEsol and the LDA: 7 changes are off by 132%, 122% and 136% of their mean size (mark 50%); the sign is right in 8, 5 and 7 of 10 (mark 80%). That misses. Scored again afterwards, with each polar cell's own permittivity: 7 changes are off by 62%, 72% and 63% of their mean size; the sign is right in 8, 6 and 7 of 10.", "The permittivity in a field has no check against measurements for such oxides.", "Undoped oxides' soft modes at room temperature, in r²SCAN+rVV10, PBEsol and the LDA: 11 values are off by a mean 17%, 27% and 15%, or with signs −14%, −27% and −9% (mark 15%). That misses.", "Undoped oxides' lattice constants at room temperature, in r²SCAN+rVV10, PBEsol and the LDA: 12 values are off by a mean 0.2%, 0.3% and 1.2%, or with signs −0.2%, −0.3% and −1.2% (mark 0.5%). That passes.", "Undoped oxides' optical permittivity, which for the first method is PBEsol's on its structure, in r²SCAN+rVV10, PBEsol and the LDA: 7 values are off by a mean 15%, 16% and 15%, or with signs 15%, 16% and 15% (mark 10%). That misses.", "Undoped oxides' gaps, mostly optical ones, in HSE06, the dielectric-dependent hybrid, r²SCAN+rVV10, PBEsol and the LDA: 18 values are off by a mean 8%, 6%, 29%, 42% and 40%, or with signs −2.6%, 3.0%, −29%, −42% and −40% (mark 10%); 11 changes are off by 38%, 20%, 38%, 48% and 43% of their mean size (mark 50%); the sign is right in 10, 11, 10, 9 and 10 of 11 (mark 80%). That passes.", "A ferroelectric cell's permittivity is that of one frozen domain. So a dopant or strain that makes it more polar can lower it here, and yet raise it at room temperature, by bringing the Curie point nearer. No such permittivity has a check against measurements.", "A finer k-mesh moved a soft mode's force constant by up to 0.1 eV/Å² in rutile, anatase and SrTiO₃, which is about 3% of a permittivity of 100, and 30% of one of 1,000. Equivalent axes can differ by as much. Four cases were repeated whole on finer meshes, which moved their gaps by under 1%.", "In the first 63 repeats in Quantum ESPRESSO, with other potentials, PBEsol's 1/ε differed by a median 3%. Soft crystals differed more: KTaO₃'s permittivity was about 330 here and 2,500 there, and BaO's 109 and 75.", "A doped cell is one arrangement, and not an average over them. So the arrangement, and the cell's shape, can decide the sign of a change, and of a trend with the share.", "The learned potential slightly favours polar forms. Of the first 135 cells that were searched again from another seed, two ended lower, by 1 and 4 meV per formula unit. "], "static_permittivity_along_a_b_c": {"r²SCAN+rVV10": [37.4, 38.6, 38.1], "PBEsol": [38.8, 41.3, 41.3], "LDA": [35.0, 36.7, 37.5]}, "mean_static_permittivity": {"r²SCAN+rVV10": 38.0, "PBEsol": 40.5, "LDA": 36.4}, "principal_static_permittivities": {"r²SCAN+rVV10": [31.2, 31.7, 51.2], "PBEsol": [34.0, 34.2, 53.2], "LDA": [30.3, 31.0, 47.9]}, "optical_permittivity_along_a_b_c": {"PBEsol on the r²SCAN+rVV10 structure": [4.66, 4.65, 4.64], "PBEsol": [4.66, 4.65, 4.64], "LDA": [4.65, 4.64, 4.62]}, "along b (the most polarisable axis in PBEsol)": {"static_permittivity's_numerical_range": {"r²SCAN+rVV10": [37.0, 40.5], "PBEsol": [39.6, 43.4], "LDA": [35.2, 38.4]}, "permittivity_between_fields_of_±1_MV_per_cm": {"r²SCAN+rVV10": 38.5, "PBEsol": 41.1, "LDA": 36.5}, "polarisation_gained_in_each_field_uC_per_cm2": {"r²SCAN+rVV10": [3.32, 3.32], "PBEsol": [3.55, 3.55], "LDA": [3.15, 3.15]}, "energy_stored_in_each_field_J_per_cm3": {"r²SCAN+rVV10": [1.66, 1.66], "PBEsol": [1.76, 1.76], "LDA": [1.57, 1.57]}}, "soft_mode_along_a_b_c_per_cm": {"r²SCAN+rVV10": [230, 77, 77], "PBEsol": [222, 77, 77], "LDA": [231, 81, 78]}, "its_share_of_the_ions'_permittivity": {"r²SCAN+rVV10": [0.11, 0.2, 0.15], "PBEsol": [0.14, 0.1, 0.15], "LDA": [0.11, 0.11, 0.16]}, "the_cell's_lowest_and_highest_optical_vibration_per_cm": {"PBEsol": [58, 796]}, "gap_eV": {"r²SCAN+rVV10": 4.31, "PBEsol": 3.78, "LDA": 3.83, "HSE06": 5.38, "dielectric-dependent hybrid": 5.81}, "dielectric-dependent_hybrid's_share_of_exact_exchange": 0.215, "space_group": {"r²SCAN+rVV10": "P-1", "PBEsol": "P-1", "LDA": "P-1"}, "a_b_c_A": {"r²SCAN+rVV10": [4.067, 4.064, 4.062], "PBEsol": [4.06, 4.056, 4.053], "LDA": [4.025, 4.021, 4.018]}, "angles_deg": {"r²SCAN+rVV10": [90.1, 89.9, 90.0], "PBEsol": [90.0, 90.0, 90.2], "LDA": [90.0, 89.9, 90.2]}, "volume_per_formula_unit_A3": {"r²SCAN+rVV10": 67.14, "PBEsol": 66.73, "LDA": 65.03}, "mean_polar_shift_of_Zr_along_a_b_c_A": {"r²SCAN+rVV10": [0.0, 0.0, 0.0], "PBEsol": [0.0, 0.0, 0.0], "LDA": [0.0, 0.0, 0.0]}, "mean_angle_at_the_anions_that_join_octahedra_deg": {"r²SCAN+rVV10": 159.1, "PBEsol": 157.8, "LDA": 157.0}, "saddles_that_it_left": {"PBEsol": ["R-3, with a vibration of 23i per cm, for a gain of 2.71 meV per formula unit"]}, "what_explains_them_in_r²SCAN+rVV10": {"by_element": {"Sr": {"mean_bond_A": 2.701, "shortest_bond_A": 2.481, "coordination": 8.5, "largest_shift_A": 0.16, "mean_PBEsol_born_charge_along_a_b_c_e": [2.53, 2.53, 2.5]}, "Zr": {"mean_bond_A": 2.087, "shortest_bond_A": 2.063, "coordination": 6.0, "largest_shift_A": 0.0, "mean_PBEsol_born_charge_along_a_b_c_e": [5.88, 5.88, 5.88]}, "Ge": {"mean_bond_A": 1.943, "shortest_bond_A": 1.942, "coordination": 6.0, "largest_shift_A": 0.0, "mean_PBEsol_born_charge_along_a_b_c_e": [4.88, 4.84, 4.86]}, "O": {"largest_shift_A": 0.52, "mean_PBEsol_born_charge_along_a_b_c_e": [-2.76, -2.76, -2.75]}}, "framework's_bonds": {"ideal": 48, "lost": 0, "new": 0}, "valence_edge": {"over_the_mean_potential_at_the_oxygen_cores_eV": 121.69, "elements'_shares": {"O": 0.97}}, "conduction_edge": {"over_the_mean_potential_at_the_oxygen_cores_eV": 126.0, "elements'_shares": {"Zr": 0.81, "Sr": 0.1, "O": 0.08}}}, "changes": {"from": "perovskite SrZrO₃, stress-free", "1000 over the mean static permittivity": {"r²SCAN+rVV10": -2.8, "PBEsol": -2.1, "LDA": -3.0, "methods_agree_on_the_sign": "yes"}, "the permittivity between fields of ±1 MV/cm along the most polarisable axis": {"r²SCAN+rVV10": 2.6, "PBEsol": 1.7, "LDA": 1.4, "methods_agree_on_the_sign": "yes"}, "the gap, in eV": {"r²SCAN+rVV10": 0.01, "PBEsol": 0.02, "LDA": 0.03, "HSE06": 0.03, "dielectric-dependent hybrid": 0.04, "methods_agree_on_the_sign": "too close to tell"}}, "r²SCAN+rVV10_structure": {"cell_A": [[8.134, -0.001, 0.006], [-0.001, 8.128, -0.005], [0.006, -0.005, 8.124]], "fractional_positions": {"Sr": "0.0051 0.0154 0.9947; 0.0152 0.9958 0.5070; 0.9908 0.5042 0.9994; 0.0120 0.4863 0.5087; 0.4880 0.0137 0.9913; 0.5092 0.9958 0.5006; 0.4848 0.5042 0.9930; 0.4949 0.4846 0.5053", "Zr": "0.2500 0.2500 0.2500; 0.2500 0.7500 0.2500; 0.2500 0.7500 0.7500; 0.7500 0.2500 0.2500; 0.7500 0.2500 0.7500; 0.7500 0.7500 0.2500; 0.7500 0.7500 0.7500", "Ge": "0.2500 0.2500 0.7500", "O": "0.2667 0.2634 0.9881; 0.0009 0.2953 0.2326; 0.2021 0.0009 0.2339; 0.2333 0.2366 0.5119; 0.0118 0.2609 0.7651; 0.2379 0.0119 0.7669; 0.2059 0.7278 0.9991; 0.0005 0.7053 0.2942; 0.2979 0.4991 0.2661; 0.2941 0.7722 0.5009; 0.0010 0.7367 0.7004; 0.2621 0.4881 0.7331; 0.7401 0.1977 0.9990; 0.4991 0.2047 0.2674; 0.7894 0.0006 0.2988; 0.7599 0.3023 0.5010; 0.4882 0.2391 0.7349; 0.7604 0.0008 0.7010; 0.8031 0.7867 0.9994; 0.4995 0.7947 0.2058; 0.7106 0.4994 0.2012; 0.6969 0.7133 0.5006; 0.4990 0.7633 0.7996; 0.7396 0.4992 0.7990"}}, "run_times": ["a search with the learned potential PET-MAD (40 atoms): 166 s on 16 vCPUs (Intel Xeon).", "PBEsol relaxation in VASP, 3 runs (40 atoms): 174 to 805 s each on 32 vCPUs (AMD EPYC, Intel Xeon).", "PBEsol forces on displaced atoms in VASP, 19 runs (40 atoms): 1,011 to 4,227 s each on 32 vCPUs (AMD EPYC, Intel Xeon).", "r²SCAN+rVV10 relaxation in VASP, 2 runs (40 atoms): 823 to 1,254 s each on 32 vCPUs (AMD EPYC, Intel Xeon).", "PBEsol permittivity and Born charges by perturbation theory in VASP, 2 runs (40 atoms): 1,847 to 2,574 s each on 32 vCPUs (AMD EPYC).", "r²SCAN+rVV10 forces on displaced atoms in VASP, 6 runs (40 atoms): 838 to 1,931 s each on 32 vCPUs (AMD EPYC, Intel Xeon).", "r²SCAN+rVV10 forces on a crystal that slides across the grid in VASP (40 atoms): 1,409 s on 16 vCPUs (Intel Xeon).", "LDA relaxation in VASP (40 atoms): 452 s on 32 vCPUs (AMD EPYC).", "LDA forces on displaced atoms in VASP, 6 runs (40 atoms): 263 to 1,582 s each on 32 vCPUs (AMD EPYC, Intel Xeon).", "r²SCAN+rVV10 relaxation under constant forces in VASP (40 atoms): 1,359 s on 32 vCPUs (AMD EPYC).", "r²SCAN+rVV10 levels on a fine mesh in VASP (40 atoms): 700 s on 32 vCPUs (Intel Xeon).", "PBEsol relaxation under constant forces in VASP (40 atoms): 733 s on 32 vCPUs (AMD EPYC).", "PBEsol levels on a fine mesh in VASP, 2 runs (40 atoms): 423 to 566 s each on 32 vCPUs (AMD EPYC).", "LDA permittivity and Born charges by perturbation theory in VASP (40 atoms): 1,765 s on 32 vCPUs (AMD EPYC).", "LDA relaxation under constant forces in VASP (40 atoms): 333 s on 32 vCPUs (Intel Xeon).", "LDA levels on a fine mesh in VASP (40 atoms): 396 s on 32 vCPUs (Intel Xeon).", "HSE06 single point in VASP (40 atoms): 1,189 s on 32 vCPUs (AMD EPYC).", "dielectric-dependent hybrid single point in VASP (40 atoms): 840 s on 32 vCPUs (Intel Xeon)."]}